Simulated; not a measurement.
{"step": "Ta(CH3O)2* → Ta(CH3O)* + CH3O*", "face": "ε-TaN(10-11)", "about": "Part of a network of reactions for the thermal atomic layer deposition of TaN on itself. The slab was cut from the crystal at rev-vdW-DF2's lattice (a = 5.210, c = 2.913 Å), and is 9.2 Å thick, with its lowest 58% of atoms held and N outermost. In rev-vdW-DF2 it had the lowest surface energy of 12 endings with the film's own formula, of 4 low-index faces that aren't polar, each in its smallest cell. In rev-vdW-DF2's tests of this slab with Cl, CO and an adatom, a finer k-mesh than the energies' moved an energy of adsorption by up to 0.02 eV (0.7%), a wider cell (where the site was the same) by 0.006 eV (0.3%), and more held layers by 0.03 eV (1.1%), where the percentages are of those energies' mean size. Vibrations are taken on a rigid slab, so by the reduced mass the stretch of a bond to one of its N, other than H's, can be a quarter or more too low. The film is taken to be this form of the crystal, though it may grow in another, or be amorphous.", "method": "Plane-wave PAW DFT in our DFT code. rev-vdW-DF2 made the structures and vibrations, from starts that learned potentials proposed, and r²SCAN+rVV10, optB88-vdW and RPBE are single points on those structures. optB88-vdW is close kin to rev-vdW-DF2, so their agreement shows little, and RPBE has no dispersion, so it binds large fragments too weakly. A star marks what is adsorbed. Each fragment is alone in its cell on a clean face, where a film that grows is crowded and rough. Energies are electronic, with no zero-point energy unless they say so. The slab is Ta48N48, with its lowest 56 atoms held, in a cell of 1.12 nm² by 27.5 Å, with a dipole correction. Its k-mesh is 2×2 shifted for structures and 3×3 shifted for energies, which are extrapolated from a Gaussian smearing of 0.2 eV. Each energy had a search for lower electronic states. rev-vdW-DF2's also tested for a magnet, and the other methods have spin only where it found one. Wavenumbers are with the slab held still, so by the reduced mass the stretch of a bond to one of its atoms is too low, by up to about half where that atom is much the lighter. Reactants and products are each at their lowest found, and apart, from runs that aren't among those timed here. Atoms count as bonded within 1.22 times the sum of their covalent radii plus 0.1 Å, and hollows of different stacking aren't told apart.", "search": "The learned potential PET-MAD began 18 scans and 40 guesses with the bonds half made, and refined the lowest, which it also tried at 24 other places. Another learned potential climbed from 32 copies of the lowest tops. DFT tried 3 of the lowest paths, and a lower one may exist. Moves between sites and conformers are taken to be faster than the step. One calculator jumped between all these structures, which is the likely cause of any warning on its trajectory's energy.", "known_errors": ["Against 15 barriers of small molecules on Ru, Rh, Ir and NiAl, derived from measurements (three are those of functionals that match molecular beams, one of them RPBE), the mean absolute error was 0.41 eV (46% of the mean size) in rev-vdW-DF2, 0.50 (55%) in r²SCAN+rVV10, 0.35 (39%) in optB88-vdW and 0.16 (18%) in RPBE. On average rev-vdW-DF2 put the 7 from the gas 0.56 eV (77%) too low, the 5 splittings on the surface 0.29 eV (31%) too low and the 3 recombinations 0.28 eV (22%) too high. In rev-vdW-DF2, 29 differences between them of over 0.2 eV (0.87 on average) were 58% off, and 86% had the right sign. So rev-vdW-DF2 missed our pass mark (0.2 eV and 25%, with differences under 50% off and 85% right in sign). RPBE met it. Trends between faces are barely tested. No measured case had a halogen, a precursor or a large ligand, or was on Mo or a silicide.", "In all 26 whole reactions that were checked against tabulated enthalpies (of metal halides, carbonyls and RuO₄), all four methods put the way from the gaseous precursor to the film too far uphill, by a mean 1.6 to 1.9 eV a molecule (47% to 57% of the mean size). Their spread doesn't show this error, and how it's shared among the steps is unknown.", "A random 162 steps were searched again on PET-MAD alone, about three times as hard and from another seed. In rev-vdW-DF2 its top was over 0.1 eV lower (about 14% of a typical barrier) in 24, and that much higher in 11. Only 10 of the lower ones were converged saddles that lead to the products, and those were at most 0.5 eV lower.", "As a test of the program alone, VASP made r²SCAN+rVV10 single points on the same structures for 1099 steps of smaller fragments without spin. Its barriers differed from our DFT code's by a mean 0.004 eV (0.6% of their mean size), and by at most 0.03."], "outcome": "The top is a saddle that was converged on DFT's forces, with a negative curvature along its mode. DFT relaxations from its two sides gave the structures before and after it. Those could stop at 0.05 eV/Å, so either may be a shelf and no true minimum.", "top_above_the_reactants_eV": {"rev-vdW-DF2": 0.89, "r²SCAN+rVV10": 0.91, "optB88-vdW": 0.86, "RPBE": 0.81, "range": "0.10 eV, 12% of their mean size (0.05 eV without RPBE)"}, "reaction_energy_eV": {"rev-vdW-DF2": -0.04, "r²SCAN+rVV10": -0.01, "optB88-vdW": -0.05, "RPBE": 0.02, "range": "0.07 eV, of values near zero (0.04 eV without RPBE)", "signs": "too near zero to tell"}, "rates": {"about": "By transition-state theory, at kT/h over the highest in free energy of the top and the two sides, with no tunnelling, diffusion or count of equivalent paths. Where two fragments meet, a constant is per site, and is to be multiplied by both coverages. The adsorbate's atoms vibrate harmonically on a rigid slab, with imaginary modes and those under 50 cm⁻¹ raised to that, which understates the entropy of what is loosely bound.", "°C": [200, 300, 400], "forward": {"rev-vdW-DF2_zero_point_change_to_the_top_eV": -0.04, "rev-vdW-DF2_prefactor_over_the_top_at_300_°C_per_s": "1.2e+13", "log10_rate_constant_per_s": {"rev-vdW-DF2": [4.0, 5.6, 6.7], "r²SCAN+rVV10": [3.8, 5.4, 6.6], "optB88-vdW": [4.3, 5.9, 7.0], "RPBE": [4.9, 6.3, 7.4], "range": [1.1, 0.9, 0.8], "range_without_RPBE": [0.5, 0.5, 0.4]}}, "backward": {"rev-vdW-DF2_zero_point_change_to_the_top_eV": -0.04, "rev-vdW-DF2_prefactor_over_the_top_at_300_°C_per_s": "1.0e+13", "log10_rate_constant_per_s": {"rev-vdW-DF2": [3.4, 5.1, 6.3], "r²SCAN+rVV10": [3.6, 5.2, 6.4], "optB88-vdW": [3.7, 5.4, 6.5], "RPBE": [5.0, 6.4, 7.4], "range": [1.6, 1.3, 1.1], "range_without_RPBE": [0.3, 0.3, 0.2]}}}, "in_rev-vdW-DF2": {"apart": {"Ta(CH3O)2*": "Ta to 2 N and 4 Ta; O to 1 Ta", "Ta(CH3O)*": "Ta to 2 N and 4 Ta", "CH3O*": "O to 2 Ta"}, "along_the_path": {"before": {"eV_against_the_top_on_the_structures_mesh": -0.72, "parting_Ta1–O11_Å": 2.04, "bonded": "Ta to 2 N and 4 Ta; O to 1 Ta"}, "top": {"eV_against_the_top_on_the_structures_mesh": 0.0, "parting_Ta1–O11_Å": 3.16, "bonded": "Ta to 2 N and 4 Ta; O to 1 Ta"}, "after": {"eV_against_the_top_on_the_structures_mesh": -0.91, "parting_Ta1–O11_Å": 4.25, "bonded": "Ta to 2 N and 4 Ta; O to 2 Ta"}}, "at_the_top": {"bonds_to_the_slab_Å": {"Ta1–N(s)": [2.0, 2.06], "Ta1–Ta(s)": [2.88, 2.88, 3.08, 3.36], "O11–Ta(s)": [2.0]}, "own_bonds_Å": {"Ta1–O6": 1.89, "C2–O6": 1.4, "C7–O11": 1.42}, "bader_charge_e": 0.28, "bader_charges_e": {"Ta1": 1.47, "C2": 0.55, "O6": -1.17, "C7": 0.5, "O11": -1.15}, "work_function_eV": {"clean": 4.28, "with_it": 3.55}, "d_band_centre_of_the_bonded_atoms_when_clean_eV": 0.95, "largest_move_of_a_slab_atom_Å": 0.21, "wavenumbers_cm-1": "125i 33i 31 59 75 86 93 103 138 169 189 203 236 404 486 1022 1123 1128 1137 1141 1157 1408 1423 1427 1435 1442 1445 2886 2913 2951 2977 2983 2990", "structure_Å": "Ta1 0.00 0.00 1.00; C2 0.43 0.28 4.24; H3 1.51 0.48 4.38; H4 -0.14 1.16 4.57; H5 0.14 -0.58 4.86; O6 0.16 0.01 2.89; C7 0.78 3.57 2.26; H8 -0.31 3.57 2.42; H9 1.14 4.61 2.28; H10 1.29 3.01 3.06; O11 1.09 2.97 1.00; Ta(s) -1.73 0.26 -1.28; Ta(s) 0.25 -2.44 -0.86; Ta(s) 0.17 2.85 -0.77; N(s) 0.37 0.80 -0.86; Ta(s) 2.45 0.09 -0.51; N(s) -1.25 -1.31 0.17"}}, "run_times": ["a search for a fragment's poses with the learned potential PET-MAD (107 atoms): 1,120 s on 16 vCPUs (Intel Xeon).", "a search for a step's saddles with the learned potential PET-MAD (107 atoms): 808 s on 16 vCPUs (AMD EPYC).", "rev-vdW-DF2 search for a saddle and its ends in our DFT code, with the learned potential PET-MAD choosing the steps, 2 runs (107 atoms): 1,152 to 2,173 s each on 16 vCPUs (AMD EPYC, Intel Xeon).", "rev-vdW-DF2 relaxation of a slab in our DFT code (96 atoms): 72 s on 16 vCPUs (AMD EPYC).", "rev-vdW-DF2 single point on a slab in our DFT code, with a search for lower electronic states, 3 runs (96 to 107 atoms): 88 to 775 s each on 16 vCPUs (AMD EPYC, Intel Xeon).", "r²SCAN+rVV10 single point on a slab in our DFT code, with a search for lower electronic states, 2 runs (96 to 107 atoms): 280 to 672 s each on 16 vCPUs (AMD EPYC, Intel Xeon).", "optB88-vdW single point on a slab in our DFT code, with a search for lower electronic states, 2 runs (96 to 107 atoms): 126 to 127 s each on 16 vCPUs (AMD EPYC, Intel Xeon).", "RPBE single point on a slab in our DFT code, with a search for lower electronic states, 2 runs (96 to 107 atoms): 103 to 303 s each on 16 vCPUs (Intel Xeon).", "searches for saddles and their ends with a learned potential, and not DFT (107 atoms): 43 s on one shared H100.", "rev-vdW-DF2 force constants of an adsorbate by finite differences in our DFT code, 2 runs (107 atoms): 1,135 to 1,365 s each on 16 vCPUs (AMD EPYC)."]}